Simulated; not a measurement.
{"material": "amorphous SiO₂/largely crystalline HfO₂ with an oxide layer of 50% Mg and 50% Nb, at 10.9×10¹⁴ cations/cm²", "family": "thinner and thicker dipole layers between amorphous silica and largely crystalline hafnia", "design": {"dopant": "Mg", "codopant": "Nb", "share": 50, "cations": 12}, "added_cations_1e14_per_cm2": {"Mg": 5.44, "Nb": 5.44}, "method": "Learned potentials made this structure. NEP89 quenched the two films, and PET-MAD relaxed them, and then, with every mass set to 25 u, melted the middle of the stack at 5000 K, held it at 3200 K for 4.5 ps, cooled it to 1400 K in 9 ps and then to 100 K, and relaxed it. r²SCAN at 500 eV (PAW, Γ point, dipole correction) then relaxed it for up to 12 steps, towards 0.12 eV/Å. Atoms tagged 0 stayed where the potentials put them, and those tagged 2 moved as one body. The undoped stacks' and crystalline oxides' values were calculated beforehand in the DFT code, with the same PAW files. A threshold shift is the vacuum step of a blank, which is the same stack with a layer of HfO₂, less this stack's. The blank's layer has as many cations as this one. What HSE06 adds to the blank is taken from a blank with eight. No cell was tested for whether bonds still join the silica to the hafnia.", "check_against_measurements": "At this dose the method failed its check. With La, Al and Y, mean shifts from the blank were 0.37 V off, where predicting no shift gives 0.29, though the three came out in the measured order. From the stack with no layer, which wasn't the check's zero, they were 0.20 V off. The measured values were interpolated or scaled from other doses, and the other elements and quantities are unchecked at this one. Measured with Mg alone, in other stacks: −0.2 V (Ritzenthaler et al., ICICDT 2015) and −0.5 V (Sato et al., VLSI Symposium 2008), both at unknown doses. No measured shift was compared for Nb.", "limits": "There is no silicon channel, gate metal or fixed charge, and the layer was put at the interface by hand. The potentials have no explicit long-range electrostatics. PET-MAD's energies favour large dipoles more than r²SCAN's do, so it probably exaggerates differences between layers. The slab's free faces can set its gap. The melt's height is fixed by an assumed volume for each oxide, which the added thickness mostly repeats.", "note": "This is one small glass. Its step scatters from glass to glass by 0.6 to 1.2 V, depending on the layer, so only the mean of many is a prediction. A state's shares are as the DFT code divides it among the atoms, and another division would give other shares.", "zero_of_the_shifts": "The blank only adds HfO₂ to HfO₂, which should shift nothing, yet its vacuum step lies 0.41 ± 0.05 V from that of the stack with no layer, for an unknown cause. So the zero of these shifts is unsure by about that much, and those from the blank were mostly more negative than the measured ones. This layer's mean shift is negative from the blank and positive from the stack with no layer, so the calculation doesn't show which way it moves a threshold.", "threshold_shift_of_all_cells_V": {"mean": -0.16, "standard_error": 0.075, "cells": 128, "mean_from_the_stack_with_no_layer": 0.25}, "r2SCAN": {"vacuum_step_hafnia_less_silica_eV": -2.015, "slab_gap_eV": 2.849, "highest_filled_state_shares": {"O": 0.95, "Si": 0.05, "Hf": 0.0, "Mg": 0.0, "Nb": 0.0}, "lowest_empty_state_shares": {"O": 0.36, "Si": 0.01, "Hf": 0.03, "Mg": 0.01, "Nb": 0.6}, "threshold_shift_V": 0.099, "largest_force_left_eV_per_angstrom": 0.065, "dopants": {"Mg": {"effective_coordination_number": 4.46, "oxygen_bond_angstrom": 2.049, "share_of_its_oxygens_on_Si": 0.33, "share_of_its_oxygens_on_Hf": 0.38}, "Nb": {"effective_coordination_number": 4.46, "oxygen_bond_angstrom": 1.895, "share_of_its_oxygens_on_Si": 0.39, "share_of_its_oxygens_on_Hf": 0.22}}, "Si_O_Si_bridges": 41, "oxygens_on_one_Si": 15, "O_O_bonds": 0}, "structure_from_the_learned_potentials": {"cell_angstrom": [10.5, 10.5, 30.0], "elements": "O Si Si Si O O O Si O O O Si Si O Si O Si Si Si O Si O O Si O O O Si Si O O O O O Si O O Si O O Si O O O O Si O O Si O O O O Si O Si O O O Si Si O O Si O O O O O O O O O O O O O O O Hf O O O Hf O O O Hf O O Hf O Hf O O O O Hf O O O Hf O O Hf O O Hf Hf Hf O O O Hf O Hf O O O O O Hf Hf Hf Hf O O O Hf Hf O O Hf O O O Hf Hf Hf O Hf O O O Mg O O O O O O O Mg Nb O O Nb O Mg O Nb Mg Nb Nb O O Nb O O Mg O Mg O O O O O", "tags": "001111000001101110010001101001100011101001111100110101001111100011011110122121111112121212212111211222211221211221212212121221111222122211212221111111111111111111111111111111111", "positions_angstrom": [[3.377, 3.662, 5.884], [4.443, 4.417, 6.868], [7.132, 6.524, 9.052], [8.204, 9.914, 15.69], [8.03, 7.235, 12.586], [2.148, 6.938, 11.929], [4.053, 10.207, 8.333], [3.452, 9.07, 7.33], [10.32, 10.194, 5.698], [0.429, 7.787, 6.981], [9.6, 4.135, 7.196], [3.352, 10.092, 12.289], [4.692, 0.474, 9.589], [0.727, 4.237, 5.241], [6.603, 3.205, 17.254], [4.109, 1.929, 9.515], [1.186, 8.102, 11.329], [1.226, 7.245, 8.33], [0.24, 4.218, 8.314], [3.538, 7.579, 15.544], [5.361, 7.169, 6.813], [0.87, 9.965, 8.153], [9.397, 2.346, 5.207], [8.518, 8.121, 11.328], [0.76, 1.198, 10.031], [4.699, 8.564, 6.426], [7.53, 1.727, 11.345], [9.644, 3.925, 5.609], [10.428, 0.563, 8.828], [1.918, 9.463, 11.804], [8.972, 0.206, 9.487], [4.219, 6.012, 6.746], [7.773, 5.666, 7.84], [6.551, 6.678, 5.821], [0.818, 2.6, 10.845], [4.859, 3.628, 11.108], [0.009, 3.66, 9.839], [0.819, 9.331, 6.653], [6.938, 4.27, 16.058], [2.749, 7.837, 8.168], [1.814, 3.294, 6.087], [8.226, 7.433, 9.877], [0.204, 2.464, 12.351], [8.979, 0.369, 14.643], [6.647, 1.781, 16.621], [3.179, 5.67, 11.786], [6.019, 4.172, 6.476], [0.948, 5.666, 8.426], [7.646, 0.38, 10.426], [6.32, 0.325, 9.506], [9.992, 1.498, 7.575], [10.118, 8.188, 11.902], [1.41, 1.772, 5.677], [3.666, 3.5, 9.902], [2.364, 9.515, 6.202], [7.235, 5.285, 6.331], [1.872, 10.042, 17.098], [2.412, 2.869, 10.984], [0.818, 7.853, 9.781], [7.012, 2.66, 12.615], [5.796, 4.952, 11.395], [4.112, 3.984, 8.393], [5.928, 7.349, 8.341], [10.37, 1.303, 5.993], [4.79, 6.105, 11.953], [8.522, 9.194, 20.805], [1.483, 3.366, 7.685], [7.797, 9.566, 11.4], [4.266, 10.286, 10.991], [6.524, 5.463, 10.074], [3.02, 5.073, 10.298], [8.346, 4.826, 5.214], [3.376, 1.396, 19.147], [3.309, 5.288, 22.975], [10.308, 0.036, 22.972], [8.599, 1.4, 21.039], [6.807, 7.815, 22.785], [2.964, 4.194, 18.842], [4.182, 10.174, 15.661], [3.326, 8.043, 20.698], [1.531, 3.959, 20.828], [1.783, 2.164, 17.028], [2.703, 4.808, 16.083], [10.309, 3.814, 24.361], [3.358, 6.734, 19.075], [8.557, 2.52, 24.732], [5.108, 3.877, 20.48], [1.558, 1.15, 23.255], [3.214, 0.86, 13.258], [5.057, 7.772, 24.74], [3.309, 3.812, 24.358], [7.458, 3.696, 18.591], [5.06, 1.149, 23.255], [8.556, 6.693, 21.184], [10.326, 9.345, 18.966], [5.088, 3.673, 17.735], [3.307, 2.561, 22.772], [8.457, 0.032, 19.239], [5.046, 1.429, 21.156], [1.562, 4.96, 24.792], [3.308, 0.034, 22.969], [8.558, 6.406, 23.272], [1.557, 2.52, 24.726], [10.37, 4.215, 18.83], [1.448, 5.678, 19.208], [8.558, 10.216, 24.789], [10.309, 5.29, 22.979], [6.777, 7.96, 20.7], [10.307, 9.069, 24.368], [1.58, 0.099, 19.239], [10.137, 6.733, 19.35], [5.058, 2.518, 24.727], [10.301, 2.565, 22.774], [8.596, 5.417, 19.437], [5.059, 4.959, 24.79], [10.285, 8.162, 20.74], [10.299, 7.816, 22.786], [8.556, 7.773, 24.747], [1.582, 6.719, 21.032], [6.807, 2.563, 22.772], [6.768, 6.274, 19.538], [8.558, 1.153, 23.258], [6.89, 2.72, 20.634], [5.06, 6.401, 23.268], [6.81, 3.812, 24.36], [10.304, 1.466, 18.99], [1.585, 9.264, 20.787], [5.548, 6.235, 17.335], [5.067, 0.073, 19.599], [3.308, 9.068, 24.364], [6.81, 5.288, 22.977], [1.559, 10.215, 24.786], [10.356, 2.803, 20.627], [5.057, 10.215, 24.787], [1.556, 7.773, 24.739], [8.56, 4.961, 24.793], [4.949, 5.475, 19.188], [3.244, 2.817, 20.622], [6.808, 9.067, 24.366], [8.593, 3.946, 20.855], [1.558, 6.402, 23.269], [6.809, 0.035, 22.972], [3.306, 7.813, 22.784], [4.928, 6.653, 21.092], [3.747, 2.75, 12.746], [6.913, 4.273, 12.333], [5.03, 9.203, 21.061], [4.237, 8.93, 13.131], [6.743, 1.271, 19.26], [6.661, 9.275, 19.115], [8.492, 10.251, 17.233], [3.431, 9.332, 19.006], [2.359, 6.025, 14.591], [9.34, 7.181, 14.057], [1.539, 1.409, 21.003], [6.642, 9.81, 15.186], [2.473, 0.716, 15.733], [3.866, 2.208, 15.634], [2.826, 8.079, 17.397], [10.117, 2.987, 15.561], [7.044, 6.112, 16.244], [10.022, 7.797, 17.504], [3.262, 3.424, 17.008], [9.908, 1.965, 14.108], [1.287, 6.89, 17.561], [8.411, 6.483, 17.491], [4.918, 8.584, 14.809], [8.253, 2.66, 13.644], [9.02, 8.437, 15.533], [10.419, 2.767, 17.455], [5.677, 2.129, 13.342], [5.637, 1.187, 15.102], [6.26, 7.228, 14.891], [1.042, 0.801, 14.645], [8.611, 5.777, 14.846], [2.933, 4.743, 13.112], [0.593, 6.783, 14.2]]}, "structure_after_r2SCAN": {"cell_angstrom": [10.5, 10.5, 30.0], "elements": "O Si Si Si O O O Si O O O Si Si O Si O Si Si Si O Si O O Si O O O Si Si O O O O O Si O O Si O O Si O O O O Si O O Si O O O O Si O Si O O O Si Si O O Si O O O O O O O O O O O O O O O Hf O O O Hf O O O Hf O O Hf O Hf O O O O Hf O O O Hf O O Hf O O Hf Hf Hf O O O Hf O Hf O O O O O Hf Hf Hf Hf O O O Hf Hf O O Hf O O O Hf Hf Hf O Hf O O O Mg O O O O O O O Mg Nb O O Nb O Mg O Nb Mg Nb Nb O O Nb O O Mg O Mg O O O O O", "tags": "001111000001101110010001101001100011101001111100110101001111100011011110122121111112121212212111211222211221211221212212121221111222122211212221111111111111111111111111111111111", "positions_angstrom": [[3.377, 3.662, 5.884], [4.443, 4.417, 6.868], [7.129, 6.525, 9.042], [8.035, 9.693, 15.482], [7.906, 7.166, 12.464], [2.062, 6.853, 11.9], [4.053, 10.207, 8.333], [3.452, 9.07, 7.33], [10.32, 10.194, 5.698], [0.429, 7.787, 6.981], [9.6, 4.135, 7.196], [3.303, 9.964, 12.226], [4.689, 0.464, 9.578], [0.727, 4.237, 5.241], [6.378, 2.906, 17.006], [4.114, 1.919, 9.507], [1.116, 8.028, 11.313], [1.226, 7.245, 8.33], [0.24, 4.218, 8.314], [3.39, 7.281, 15.353], [5.361, 7.169, 6.813], [0.87, 9.965, 8.153], [9.397, 2.346, 5.207], [8.471, 8.107, 11.284], [0.772, 1.174, 10.025], [4.699, 8.564, 6.426], [7.492, 1.734, 11.272], [9.644, 3.925, 5.609], [10.428, 0.563, 8.828], [1.854, 9.393, 11.756], [8.971, 0.207, 9.482], [4.219, 6.012, 6.746], [7.773, 5.666, 7.84], [6.551, 6.678, 5.821], [0.811, 2.576, 10.821], [4.847, 3.628, 11.068], [0.01, 3.65, 9.838], [0.819, 9.331, 6.653], [6.716, 3.952, 15.791], [2.749, 7.837, 8.168], [1.814, 3.294, 6.087], [8.226, 7.47, 9.81], [0.149, 2.405, 12.3], [8.805, 0.132, 14.421], [6.404, 1.474, 16.393], [3.121, 5.608, 11.762], [6.019, 4.172, 6.476], [0.948, 5.666, 8.426], [7.636, 0.367, 10.395], [6.307, 0.282, 9.491], [9.992, 1.498, 7.575], [10.056, 8.102, 11.89], [1.41, 1.772, 5.677], [3.657, 3.481, 9.881], [2.364, 9.515, 6.202], [7.235, 5.285, 6.331], [1.669, 9.704, 16.854], [2.409, 2.811, 10.986], [0.767, 7.843, 9.762], [6.922, 2.603, 12.559], [5.769, 4.949, 11.39], [4.112, 3.984, 8.393], [5.928, 7.349, 8.341], [10.37, 1.303, 5.993], [4.719, 6.071, 11.936], [8.307, 8.862, 20.568], [1.483, 3.366, 7.685], [7.798, 9.572, 11.393], [4.232, 10.281, 10.974], [6.547, 5.493, 10.113], [2.957, 5.018, 10.276], [8.346, 4.826, 5.214], [3.178, 1.097, 18.88], [3.086, 4.96, 22.722], [10.085, -0.291, 22.719], [8.384, 1.07, 20.8], [6.585, 7.488, 22.532], [2.768, 3.874, 18.678], [4.024, 9.853, 15.543], [3.117, 7.718, 20.448], [1.31, 3.622, 20.623], [1.571, 1.792, 16.858], [2.419, 4.461, 15.97], [10.086, 3.486, 24.108], [3.161, 6.419, 18.818], [8.334, 2.192, 24.48], [4.915, 3.55, 20.24], [1.336, 0.823, 23.002], [3.178, 0.679, 13.277], [4.835, 7.445, 24.488], [3.086, 3.485, 24.105], [7.258, 3.381, 18.334], [4.837, 0.822, 23.002], [8.352, 6.367, 20.935], [10.098, 9.015, 18.717], [4.878, 3.383, 17.517], [3.084, 2.234, 22.519], [8.244, -0.274, 19.02], [4.811, 1.095, 20.908], [1.34, 4.633, 24.539], [3.086, -0.293, 22.716], [8.336, 6.078, 23.019], [1.335, 2.192, 24.473], [10.174, 3.883, 18.601], [1.246, 5.369, 18.946], [8.336, 9.889, 24.536], [10.086, 4.962, 22.727], [6.567, 7.637, 20.448], [10.085, 8.742, 24.115], [1.359, -0.229, 18.98], [9.941, 6.402, 19.109], [4.836, 2.191, 24.474], [10.078, 2.238, 22.521], [8.394, 5.092, 19.193], [4.836, 4.632, 24.538], [10.069, 7.833, 20.49], [10.077, 7.489, 22.533], [8.333, 7.446, 24.494], [1.38, 6.389, 20.779], [6.584, 2.236, 22.52], [6.562, 5.939, 19.317], [8.335, 0.825, 23.005], [6.674, 2.41, 20.386], [4.838, 6.074, 23.016], [6.587, 3.484, 24.107], [10.091, 1.132, 18.774], [1.368, 8.933, 20.523], [5.379, 5.93, 17.107], [4.855, -0.249, 19.347], [3.086, 8.741, 24.111], [6.588, 4.961, 22.724], [1.337, 9.888, 24.533], [10.149, 2.484, 20.394], [4.835, 9.887, 24.534], [1.333, 7.446, 24.486], [8.338, 4.634, 24.54], [4.748, 5.154, 18.929], [3.037, 2.49, 20.386], [6.586, 8.74, 24.114], [8.376, 3.618, 20.613], [1.336, 6.075, 23.016], [6.587, -0.293, 22.719], [3.084, 7.485, 22.531], [4.71, 6.327, 20.847], [3.681, 2.648, 12.686], [6.839, 4.23, 12.356], [4.823, 8.877, 20.808], [4.146, 8.738, 12.98], [6.526, 0.956, 19.03], [6.456, 8.947, 18.863], [8.292, 10.083, 17.014], [3.219, 9.018, 18.772], [2.184, 5.787, 14.546], [9.212, 6.966, 13.925], [1.337, 1.073, 20.75], [6.48, 9.542, 14.974], [2.301, 0.406, 15.509], [3.684, 1.912, 15.486], [2.634, 7.788, 17.163], [10.068, 2.74, 15.381], [6.875, 5.787, 16.007], [9.831, 7.483, 17.263], [3.022, 3.072, 16.858], [9.78, 1.741, 13.941], [1.097, 6.593, 17.315], [8.218, 6.156, 17.278], [4.787, 8.304, 14.651], [8.138, 2.531, 13.608], [8.85, 8.205, 15.402], [10.202, 2.415, 17.256], [5.571, 2.015, 13.211], [5.414, 0.901, 14.861], [6.122, 6.947, 14.692], [0.869, 0.48, 14.428], [8.482, 5.529, 14.657], [2.88, 4.641, 13.057], [0.459, 6.592, 14.115]]}, "run_times": ["melt and quench of 2 cells with the learned potential PET-MAD, 64 runs (177 atoms): 2,523 to 6,088 s each on 4 vCPUs (AMD EPYC, Intel Xeon).", "r²SCAN relaxation, 128 runs (177 atoms): 108 to 919 s each on 16 vCPUs (AMD EPYC, Intel Xeon).", "HSE06 single point, 4 runs (177 atoms): 481 to 632 s each on 16 vCPUs (AMD EPYC)."]}